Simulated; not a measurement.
{"formula": "Sn5W8O22", "space_group": "P6_3/m", "property": "effective masses", "method": {"name": "r²SCAN+U without spin–orbit coupling or phonons, as the bare bands' conductivity masses, averaged over each edge's carriers at 300 K", "program": "The DFT code and BoltzTraP2 26.3.1", "known_error": "We have no test on the edges of a gap that may lie between d levels, whose masses depend strongly on the functional and the U."}, "notes": ["A carrier's mass is the harmonic mean over directions.", "The distance to the next band is the least at one k-point, among the states within 0.1 eV of the edge.", "Spin–orbit coupling on its heavy atoms can change the masses markedly.", "The remaining notes are on the crystal's structure and ground state.", "A U works against bonds between atoms of Mo or W, and favours moments in their place. There are such bonds in this crystal, whose energy above the hull may therefore be much too high, unless the competing phases have them too.", "In our tests on oxides, the gap in r²SCAN with a U missed measured ones by 0.5 eV on average, and was about as often too wide as too narrow."], "caution": "Some of these results are doubtful; see the notes after them.", "structure": {"cell": {"a": 7.739, "c": 18.633}, "sites": [["Sn", "4f", "1/3", "2/3", 0.0682], ["Sn", "6h", 0.1156, 0.3107, 0.25], ["W", "4f", "1/3", "2/3", 0.6701], ["W", "12i", 0.056, 0.2226, 0.56], ["O", "2a", 0, 0, 0.25], ["O", "6h", 0.4662, 0.1658, 0.25], ["O", "12i", 0.0566, 0.2338, 0.1226], ["O", "12i", 0.1221, 0.4645, 0.6245], ["O", "12i", 0.134, 0.72, 0.003]], "relaxed_in": "r²SCAN+U (U = 3 eV on W)", "starting_structure": "a calculated one from the Open Quantum Materials Database"}, "values": {"electron_mass_mₑ": 2.9, "electron_masses_by_direction_mₑ": {"in the ab plane": 4.8, "along c": 1.6}, "electron_density_of_states_mass_mₑ": 5.7, "effective_density_of_conduction_states_at_300_K_per_cm3": 3.4e+20, "conduction_bottom_at": "Γ", "distance_to_the_next_conduction_band_eV": 0.0, "hole_mass_mₑ": 1.5, "hole_masses_by_direction_mₑ": {"in the ab plane": 2.8, "along c": 0.79}, "hole_density_of_states_mass_mₑ": 3.3, "effective_density_of_valence_states_at_300_K_per_cm3": 1.5e+20, "valence_top_at": "M", "distance_to_the_next_valence_band_eV": 0.08}, "ground_state": {"method": "r²SCAN+U", "program": "dft", "energy_above_hull_meV_per_atom": 27, "magnetic_order": "none"}, "notes_on_the_results": {"notes": ["Two bands meet at the conduction bottom, to within 5 meV.", "HSE06 puts the conduction bottom at K, so the electrons' masses may differ from these.", "With spin–orbit coupling the conduction bottom is at K, so the electrons' masses may differ from these.", "A check of the slopes at some points suggests that the interpolation makes the electrons about 8% too heavy."]}, "run_times": {"this_property": ["r²SCAN+U single point with band energies, 6 runs (70 atoms, 50 k-points): from 31 s (bands at 12 k-points) to 6.2 min (bands at 320 k-points) on 16 vCPUs, summing to 21 min.", "BoltzTraP2, band interpolation and Boltzmann transport (70 atoms, 12 bands, 392 irreducible k-points): 15 s on 4 vCPUs (Intel Xeon).", "Together these used 5.7 vCPU-hours."]}}